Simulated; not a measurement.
{"formula": "RhBiSb", "space_group": "P2_1/c", "property": "relaxed structure and formation energy", "method": {"name": "r²SCAN", "program": "dft", "known_error": "On compounds other than oxides and halides in our tests, it missed measured formation enthalpies by 0.06 eV per atom and volumes by 1.6% on average. Its competing phases and elements may have used any of our builds. Put on one zero, their energies agreed within 0.13 meV per atom in nine of ten, but about one magnetic run in fifty ended in another state."}, "notes": ["DFT took every step of the relaxation. No distortion of lower symmetry was looked for, except any that an order of spins or orbitals brings, so the crystal may be unstable against one.", "The values with spin–orbit coupling rest on a further run, with no atom moved. All the others leave it out. In our tests on four compounds of Pb, formation energies lay 0.12 eV per atom below measured enthalpies on average without the coupling, and 0.03 below with it.", "The hull is built from a list of measured and predicted phases of these elements, in the same method. Most of those were relaxed by a learned potential and then loosely by DFT, which in a few left the potential's cell as it was.", "In our tests the cohesive energies of 22 transition metals missed by 0.4 eV per atom on average, and a compound carries its elements' errors in proportion.", "Without spin–orbit coupling, which lowers free atoms of Tl, Pb, Bi and Po, the cohesive energy is too high.", "The states at the Fermi level are averaged over about 0.1 eV.", "The formation energy is relative to fcc Rh, rhombohedral Bi and rhombohedral Sb."], "caution": "Some of these results are doubtful; see the notes after them.", "values": {"formation_energy_eV_per_atom": -0.344, "energy_above_hull_meV_per_atom": 29, "cohesive_energy_eV_per_atom": 3.77, "band_gap_eV": 0.0, "states_at_fermi_level_per_eV_per_atom": 0.13, "unenhanced_sommerfeld_coefficient_mJ_per_K2_per_mol_of_atoms": 0.3, "density_g_per_cm3": 10.24, "volume_Å3_per_atom": 23.44, "magnetic_order": "none", "formation_energy_with_spin_orbit_eV_per_atom": -0.314, "band_gap_with_spin_orbit_eV": 0.0, "states_at_fermi_level_with_spin_orbit_per_eV_per_atom": 0.1, "dimensions_of_bonding": 3, "is_polar": false, "nearest_neighbours_Å": {"Rh–Sb": 2.67, "Rh–Bi": 2.7}, "neighbours": {"Rh": "3 Sb (2 at 2.67 and 1 at 2.69 Å) and 3 Bi (1 at 2.70 and 2 at 2.72 Å)", "Bi": "3 Rh (1 at 2.70 and 2 at 2.72 Å) and 1 Sb at 2.97 Å", "Sb": "3 Rh (2 at 2.67 and 1 at 2.69 Å) and 1 Bi at 2.97 Å"}, "shortest_distances_of_other_pairs_Å": {"Rh–Rh": 3.31, "Sb–Sb": 3.71, "Bi–Bi": 3.75}, "lowest_mixture_of_other_formulas": [{"formula": "RhBi3", "space_group": "Im-3", "share_of_atoms": 0.444, "formation_energy_eV_per_atom": -0.176, "structure_is_by_analogy": true}, {"formula": "RhSb2", "space_group": "P2_1/c", "share_of_atoms": 0.333, "formation_energy_eV_per_atom": -0.505, "structure_is_from": "the Materials Project"}, {"formula": "RhSb", "space_group": "Pnma", "share_of_atoms": 0.222, "formation_energy_eV_per_atom": -0.524, "structure_is_from": "the Materials Project"}], "energy_above_that_mixture_meV_per_atom": 18, "lower_form_from_a_second_start": {"space_group": "P2_1/c", "cell": {"a": 6.811, "b": 6.727, "c": 6.868, "beta": 116.29}, "sites": [["Rh", "4e", 0.2813, 0.0072, 0.2893], ["Bi", "4e", 0.1502, 0.6384, 0.3691], ["Sb", "4e", 0.3473, 0.1404, 0.6688]]}}, "structure": {"cell": {"a": 6.81, "b": 6.736, "c": 6.879, "beta": 116.98}, "sites": [["Rh", "4e", 0.2409, 0.0081, 0.2207], ["Bi", "4e", 0.1559, 0.6397, 0.3262], ["Sb", "4e", 0.3519, 0.1382, 0.6266]], "relaxed_in": "r²SCAN", "before_relaxation": {"source": "a calculated one from the Open Quantum Materials Database", "space_group": "P2_1/c", "cell": {"a": 6.869, "b": 6.792, "c": 6.931, "beta": 117.5}, "sites": [["Rh", "4e", 0.2401, 0.0092, 0.2198], ["Bi", "4e", 0.1569, 0.64, 0.3249], ["Sb", "4e", 0.3525, 0.1397, 0.6265]]}}, "notes_on_the_results": {"notes": ["Started from a learned potential's guess instead, DFT relaxes the crystal into another form, with space group P2_1/c and 23.51 Å³ per atom, which is 29 meV per atom lower.", "Neighbours in that form: Rh has 3 Sb (1 at 2.60 and 2 at 2.61 Å), 3 Bi (1 at 2.77 and 2 at 2.79 Å) and 1 Rh at 3.10 Å. Bi has 3 Rh (1 at 2.77 and 2 at 2.79 Å) and 1 Sb at 2.97 Å. Sb has 3 Rh (1 at 2.60 and 2 at 2.61 Å) and 1 Bi at 2.97 Å. The shortest Sb–Sb distance is 3.74 Å and Bi–Bi 3.75 Å.", "The other values and the later notes are of the crystal, and not of that form.", "The crystal lies 29 meV per atom above another structure of this formula, one built by analogy with a form of RhSbAs, in space group P2_1/c too but with its atoms arranged differently. That structure has a formation energy of −0.373 eV per atom and 23.5 Å³ per atom, and is listed with 12 atoms in its primitive cell. On its own mesh of k-points, that structure's gap is zero in r²SCAN.", "No lower state came from starting with parallel spins.", "It has no gap, as the valence and conduction bands overlap, by at least 0.31 eV.", "With spin–orbit coupling it has no gap, as the valence and conduction bands overlap by at least 0.19 eV. Without it there is none, as they overlap by at least 0.31 eV. The two overlaps come from different k-points, so a change in them needn't all be the coupling's."]}, "run_times": {"relaxation_and_ground_state": ["The learned potential PET-MAD, first guess at the structure, which DFT may not use (12 atoms): 11 s on 4 vCPUs (Intel Xeon).", "r²SCAN single point, 4 runs (12 atoms): from 15 s (32 k-points, spin-polarised) to 32 s (120 k-points, light settings) on 4 vCPUs, summing to 79 s.", "r²SCAN single point, 6 runs (12 atoms): from 10 s (120 k-points, spin-polarised, light settings) to 14 s (300 k-points) on 16 vCPUs (AMD EPYC), summing to 72 s.", "r²SCAN relaxation, 3 runs (12 atoms): from 9 s (60 k-points, 5 steps) to 22 s (144 k-points, 7 steps) on 16 vCPUs (AMD EPYC), summing to 48 s.", "r²SCAN single point with band energies, 3 runs (12 atoms, 180 k-points): from 13 s (bands at 38 k-points) to 18 s (bands at 255 k-points) on 16 vCPUs (AMD EPYC), summing to 44 s.", "r²SCAN single point with density of states (12 atoms, 72 k-points, 576-point k-mesh for the density of states): 11 s on 16 vCPUs (AMD EPYC).", "r²SCAN+SOC single point with density of states (12 atoms, 72 k-points, 576-point k-mesh for the density of states): 48 s on 16 vCPUs (AMD EPYC).", "r²SCAN+SOC single point with band energies (12 atoms, 72 k-points, bands at 16 k-points): 19 s on 16 vCPUs (AMD EPYC).", "Together these used 71 vCPU-minutes."]}}